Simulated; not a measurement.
{"subject": "Segregation of B as an interstitial to the Σ5 (210)[001] symmetric tilt boundary of RuAl (CsCl type)", "series": ["Guests as interstitials at the Σ5 (210)[001] symmetric tilt boundary of RuAl (CsCl type), in which the guest changes", "B as an interstitial at the grain boundaries of RuAl (CsCl type), in which the boundary changes"], "method": "Plane-wave PAW r²SCAN, at a cutoff of 450 eV, with no spin–orbit coupling, zero-point energy or entropy. The periodic cell has 204 sites and one guest for every 1.19 nm² of the boundary, 8.9 Å from its images. Its size is fixed, and its second boundary, whose atoms are held, is 11.6 Å away. The learned potential PET-MAD proposed forms at the boundary from 66 starts. r²SCAN relaxed 7 of those forms, mostly the likeliest to be lowest. The perfect crystal, in a cell of 128 sites, was searched likewise. Throughout, the perfect crystal included, the guest is an added atom. It may prefer another sort of site, which isn't compared here. A guest beside a vacancy wasn't tried, and a large one may lie lower there. Relaxations ran to 0.015 eV/Å, looser than the program's default, on 3 k-points with a Gaussian smearing of 0.25 eV. Each energy is a single point on 20 k-points, at a smearing of 0.15 eV, with a search for lower electronic states, extrapolated to no smearing. In those the program solves a few k-points and interpolates to the rest, which isn't its default, and the search's trials take a coarser mesh. The other cells' meshes are about as dense. The other methods are such single points on r²SCAN's lowest structures, scaled to their own volume of RuAl: PBEsol (360 eV, lengths × 0.9975) and RPBE (360 eV, lengths × 1.0131). Neighbours are an element's atoms up to 1.25 times as far as its nearest. A segregation energy is a form's energy less that of the guest's lowest form in the perfect crystal, so a negative one means that the boundary binds it. Whether the guest would dissolve or precipitate isn't tested.", "known_errors": "In our tests on 6 cases in conducting compounds, twice the area moved the lowest segregation energy by 0.03 eV on average (3% of the mean size, and at most 0.05 eV), and the change in the work of separation by 0.02 eV on average (2% of the mean size, and at most 0.03 eV). Harder searches on other potentials found a form over 0.05 eV lower, in the bulk or at the boundary, in 1 of 20 random cases, and on the faces in 1 of 20. The wider cells were of NiAl, RuAl and TiN, the searches were in those, ZrN and TaN, and neither had a silicide or an antisite. An added guest in a conducting compound has many forms. ", "lab_check": "Too few measurements could be compared to pass or fail our segregation energies in conducting compounds. Against the only one, a loosely measured free energy in NiAl, r²SCAN bound the guest too strongly, by 438% of the measured size.", "clean_boundary": {"method": "r²SCAN", "crystal": "CsCl type", "sigma": 5, "disorientation_deg": 36.87, "energy_J_m2": 1.198, "excess_volume_A": 0.22, "work_of_separation_J_m2": 3.83, "roomiest_hole_radius_A": 2.08, "roomiest_hole_radius_in_the_bulk_A": 1.67, "repeat_in_coincidence_cells": 2, "found_by": "A search of 1,671 trials on interatomic potentials, ranked by the learned PET-MAD, varied the grains' slide, the boundary's number of atoms and its repeat, at the crystal's composition. r²SCAN relaxed the lowest candidates, and this is the lowest of those that ended soundly, or the simplest that ties with it."}, "in_the_perfect_crystal": [{"form": "interstitial", "r²SCAN": {"nearest_site_of_the_clean_cell_A": 1.49, "guest_to_neighbours_A": {"Al": [1.97, 1.97], "Ru": [2.04, 2.04, 2.04, 2.04]}, "guest_Voronoi_volume_A3": 8.2, "largest_move_of_the_host_A": 0.48, "guest_Bader_charge_e": -1.05}}], "at_the_boundary": [{"form": "interstitial, 0.1 Å from the plane", "such_places_per_nm2": 2.51, "r²SCAN": {"nearest_site_of_the_clean_cell_A": 1.78, "guest_to_neighbours_A": {"Ru": [2.03, 2.03, 2.28, 2.33, 2.37], "Al": [2.28, 2.28, 2.8, 2.8]}, "guest_Voronoi_volume_A3": 9.8, "largest_move_of_the_host_A": 0.31, "guest_Bader_charge_e": -0.48, "segregation_energy_eV": -1.2}}, {"form": "interstitial, 0.9 Å from the plane", "such_places_per_nm2": 2.51, "r²SCAN": {"nearest_site_of_the_clean_cell_A": 1.77, "guest_to_neighbours_A": {"Ru": [1.95, 1.97, 2.1, 2.1], "Al": [2.3, 2.3]}, "guest_Voronoi_volume_A3": 9.7, "largest_move_of_the_host_A": 0.2, "guest_Bader_charge_e": -0.48, "segregation_energy_eV": -0.97}}, {"form": "interstitial, 0.3 Å from the plane", "such_places_per_nm2": 2.51, "r²SCAN": {"nearest_site_of_the_clean_cell_A": 2.05, "guest_to_neighbours_A": {"Ru": [2.11, 2.2, 2.31], "Al": [2.22, 2.22, 2.29, 2.29, 2.38, 2.38]}, "guest_Voronoi_volume_A3": 9.1, "largest_move_of_the_host_A": 0.34, "guest_Bader_charge_e": -1.38, "segregation_energy_eV": -0.71}}, {"form": "interstitial, 0.9 Å from the plane", "such_places_per_nm2": 2.51, "r²SCAN": {"nearest_site_of_the_clean_cell_A": 1.42, "guest_to_neighbours_A": {"Ru": [1.91, 2.11, 2.11, 2.27, 2.27], "Al": [2.06]}, "guest_Voronoi_volume_A3": 9.5, "largest_move_of_the_host_A": 0.58, "guest_Bader_charge_e": -0.43, "segregation_energy_eV": -0.63}}, {"form": "interstitial, 2.8 Å from the plane", "such_places_per_nm2": 2.51, "r²SCAN": {"nearest_site_of_the_clean_cell_A": 1.48, "guest_to_neighbours_A": {"Ru": [2.01, 2.01, 2.12, 2.12], "Al": [2.06, 2.1]}, "guest_Voronoi_volume_A3": 9.0, "largest_move_of_the_host_A": 0.63, "guest_Bader_charge_e": -0.83, "segregation_energy_eV": -0.52}}, {"form": "interstitial, 0.3 Å from the plane", "such_places_per_nm2": 2.51, "r²SCAN": {"nearest_site_of_the_clean_cell_A": 1.38, "guest_to_neighbours_A": {"Ru": [1.94, 2.21, 2.21, 2.32, 2.32], "Al": [2.01, 2.15]}, "guest_Voronoi_volume_A3": 9.7, "largest_move_of_the_host_A": 0.65, "guest_Bader_charge_e": -0.76, "segregation_energy_eV": -0.3}}], "lowest_form": {"segregation_energy_eV": {"r²SCAN": -1.2, "PBEsol": -1.34, "RPBE": -1.15}, "agreement": "The methods agree on the sign. In r²SCAN, PBEsol and RPBE the boundary binds the guest. They span 0.19 eV, or 14% of the largest."}, "cohesion": {"method": "The cell is parted at the weakest cut that was found for the clean boundary (others may be as weak) by 13 Å of vacuum, with a dipole correction, and relaxed. The change in the work of separation is the guest's energy on the faces less that in its lowest form at the boundary (Rice and Wang's measure), so a positive one strengthens it and a negative one embrittles it. This is ideal brittle parting, with no plasticity, and it matters only as far as the guest gathers there. r²SCAN relaxed 3 of the potential's forms on the faces.", "lab_check": "Too few measurements could be compared to pass or fail our changes to cohesion in conducting compounds. r²SCAN had the right sign for 0 of 2 guests that mechanical tests find to strengthen NiAl's boundaries, or for 2 of 2 with the guest left where the cut finds it. No other compound was checked.", "doubts": ["Some of these results are doubtful; see the notes after them."], "with_the_guest_in_its_lowest_form_on_or_just_under_either_face": {"form": "added, 0.5 Å beyond the outermost plane of a face that ends in Al", "r²SCAN": {"guest_to_neighbours_A": {"Ru": [1.99, 1.99, 2.06], "Al": [2.61]}, "largest_move_of_the_host_A": 0.12, "guest_Bader_charge_e": -0.05, "change_in_work_function_eV": 0.0, "segregation_energy_eV": -1.4}, "change_in_work_of_separation_eV_per_guest": {"r²SCAN": -0.2, "PBEsol": -0.18, "RPBE": -0.21}, "at_this_coverage": {"r²SCAN": {"J_m2": -0.03, "percent_of_the_clean_work": -0.7}}, "agreement": "The methods agree on the sign. In r²SCAN, PBEsol and RPBE it lowers the work of separation of the boundary. They span 0.03 eV, or 14% of the largest.", "on_another_form": "In PBEsol and RPBE the change is that of another of r²SCAN's forms there, which lies lower in those methods."}, "with_the_guest_left_where_that_cut_finds_it": {"form": "added, 0.3 Å beneath the outermost plane of a face that ends in Al", "r²SCAN": {"guest_to_neighbours_A": {"Ru": [1.97, 1.97, 2.27, 2.27], "Al": [2.68, 2.68]}, "largest_move_of_the_host_A": 0.36, "guest_Bader_charge_e": -0.22, "change_in_work_function_eV": 0.05, "segregation_energy_eV": -1.39}, "change_in_work_of_separation_eV_per_guest": {"r²SCAN": -0.19, "PBEsol": -0.18, "RPBE": -0.21}, "at_this_coverage": {"r²SCAN": {"J_m2": -0.03, "percent_of_the_clean_work": -0.7}}, "agreement": "The methods agree on the sign. In r²SCAN, PBEsol and RPBE it lowers the work of this parting, which isn't the easiest. They span 0.03 eV, or 14% of the largest."}, "notes_on_the_results": {"doubts": ["In r²SCAN, on the faces, the cell without the guest is magnetic, which may be an artefact."]}}, "structure": {"about": "The lowest form at the boundary, relaxed in r²SCAN, in Å, from the guest outwards. The boundary is normal to z.", "cell": [[8.949, 0.0, 0.0], [0.0, 13.341, 0.0], [0.0, 0.0, 23.119]], "atoms": "B 0.00 0.00 0.00; Ru 1.80 0.31 -0.89; Ru -1.80 0.30 -0.88; Ru 0.00 -1.38 1.82; Al 1.55 0.69 1.52; Al -1.55 0.70 1.52; Ru 0.00 -1.61 -1.68; Ru 0.00 2.35 0.26; Al 1.53 -2.34 0.10; Al -1.53 -2.34 0.10; Ru 0.00 0.95 -2.79; Ru 0.00 1.32 3.31; Ru 2.99 -1.40 1.84; Ru -2.99 -1.40 1.84; Al -1.53 2.85 -2.05; Al 1.53 2.86 -2.05; Ru 3.01 -1.71 -1.79; Ru -3.01 -1.71 -1.79; Ru 2.99 2.50 0.41; Ru -3.00 2.50 0.41; Al -1.46 -1.02 -3.72; Al 1.46 -1.02 -3.72; Al -1.49 -0.72 3.92; Al 1.49 -0.72 3.92; Ru 3.02 0.93 -2.99; Ru -3.02 0.93 -2.99; Ru 0.00 -4.39 0.04; Al 1.51 3.26 2.58; Al -1.51 3.26 2.58; Al 1.49 -3.38 2.60; Al -1.49 -3.38 2.60; Ru 4.47 0.27 -0.97; Al 1.46 -3.77 -2.24; Al -1.46 -3.77 -2.24; Ru 3.00 1.32 3.34; Al -1.48 4.44 0.17; Al 1.48 4.44 0.17; Ru -3.00 1.32 3.34; Al 4.47 0.69 1.46; Al 4.47 -2.35 0.09; Ru 0.00 -3.05 -4.26; Ru 0.00 4.97 -1.67; Ru 0.00 -2.69 4.59; Ru 2.98 -4.42 0.03; Ru -2.98 -4.42 0.03; Al 1.46 1.65 -4.99; Al -1.46 1.64 -4.99; Ru 0.00 3.57 -4.17; Ru 0.00 5.30 1.91; Ru 0.00 -0.35 -5.64; Al 4.47 2.86 -2.02; Al -1.49 2.02 5.31; Al 1.49 2.02 5.31; Ru 0.00 -0.02 5.91; Al 4.47 -1.05 -3.78; Al 4.47 -0.72 3.92; Ru -2.98 4.98 -1.66; Ru 2.98 4.98 -1.66; Ru 2.97 -3.06 -4.27; Ru -2.98 -3.06 -4.27; Ru 0.00 3.99 4.56; Ru -2.98 -2.69 4.58; Ru 2.98 -2.69 4.58; Al 4.47 3.28 2.58; Al 4.47 -3.38 2.61; Ru -2.99 3.55 -4.17; Ru 2.99 3.55 -4.17; Ru 0.00 -5.32 3.32; Al 4.47 -3.81 -2.26; Al 1.49 -5.98 1.48; Al -1.49 -5.98 1.48; Al 4.47 4.49 0.18; Ru 2.97 5.31 1.90; Ru -2.97 5.31 1.90; Ru 2.97 -0.35 -5.66; Ru -2.97 -0.35 -5.66; Ru 0.00 -5.70 -2.98; Al 1.48 -6.32 -1.11; Al -1.48 -6.32 -1.11; Ru -2.98 -0.02 5.91; Ru 2.98 -0.02 5.91; Ru 2.98 4.00 4.57; Ru -2.99 4.00 4.57; Al -1.49 -2.40 -6.25; Al 1.48 -2.40 -6.26; Al 1.50 5.62 -3.67; Al -1.50 5.62 -3.67; Al 4.47 1.64 -5.04; Ru 2.98 -5.32 3.32; Ru -2.98 -5.32 3.32; Al 1.49 -2.01 6.56; Al -1.49 -2.01 6.56; Ru -2.97 -5.70 -2.98; Ru 2.97 -5.70 -2.98; Al 4.47 2.03 5.33; Al 1.49 -4.63 5.38; Al -1.49 -4.63 5.38; Al 1.49 -5.04 -5.01; Al -1.49 -5.04 -5.01; Al -1.49 5.99 3.95; Al 1.49 5.99 3.95; Ru 0.00 2.32 -6.98; Al 4.47 -5.98 1.48; Al -1.49 4.26 -6.19; Al 1.49 4.26 -6.19; Ru 0.00 2.69 7.30; Al -1.49 0.35 -7.65; Al 1.49 0.35 -7.65; Al -4.47 -6.32 -1.12; Ru 2.97 2.31 -6.99; Ru -2.97 2.31 -6.99; Al 1.49 0.66 7.82; Al -1.49 0.66 7.82; Al -4.47 -2.40 -6.26; Al -4.47 5.63 -3.67; Al 1.49 4.67 6.56; Al -1.49 4.67 6.56; Al -4.47 -2.01 6.56; Ru 0.00 -4.36 -7.00; Ru -2.98 2.69 7.30; Ru 2.98 2.69 7.30; Ru 0.00 -3.92 7.41; Al 4.47 -4.63 5.38; Al -4.47 -5.04 -5.00; Ru 0.00 -1.68 -8.24; Ru 0.00 6.28 -5.63; Al 4.47 5.99 3.95; Al 4.47 4.26 -6.20; Ru 0.00 -1.30 8.66; Ru -2.98 -4.37 -7.00; Ru 2.98 -4.37 -7.00; Al 4.47 0.35 -7.64; Ru 2.98 -3.92 7.41; Ru -2.98 -3.92 7.41; Ru 0.00 -6.65 5.94; Ru 2.98 -1.69 -8.24; Ru -2.98 -1.69 -8.24; Ru 2.98 6.28 -5.63; Ru -2.98 6.28 -5.63; Al 4.47 0.66 7.82; Al 4.47 4.67 6.56; Ru 2.98 -1.30 8.66; Ru -2.98 -1.30 8.66; Ru 2.98 -6.65 5.93; Ru -2.99 -6.65 5.93; Al 1.49 3.01 -8.97; Al -1.49 3.01 -8.97; Ru 0.00 4.94 -8.25; Ru 0.00 1.03 -9.72; Al 1.49 -3.64 -8.99; Al -1.49 -3.64 -8.99; Ru 0.00 1.30 9.80; Al 1.49 -6.00 7.89; Al -1.49 -6.00 7.89; Al 1.49 -6.36 -7.61; Al -1.49 -6.36 -7.61; Al 1.49 3.40 9.32; Al -1.49 3.40 9.32; Ru -2.98 4.94 -8.25; Ru 2.98 4.94 -8.25; Ru 0.00 5.32 8.58; Al 1.49 -3.23 9.54; Al -1.49 -3.23 9.54; Ru 2.98 1.03 -9.72; Ru -2.98 1.03 -9.72; Al 1.49 -1.05 -10.08; Al -1.49 -1.05 -10.08; Ru 2.98 1.30 9.80; Ru -2.98 1.30 9.80; Al 4.47 3.00 -8.96; Ru -2.98 5.32 8.58; Ru 2.98 5.32 8.58; Al 4.47 -3.64 -8.99; Ru 1.49 -0.67 10.64; Ru -1.49 -0.67 10.64; Al 4.47 -6.00 7.89; Al 4.47 3.40 9.32; Al 4.47 -6.36 -7.61; Al 4.47 -3.23 9.54; Al 4.47 -1.05 -10.08; Ru 0.00 -5.69 -9.65; Ru 0.00 -5.36 9.90; Ru 0.00 -2.85 -11.18; Ru 4.47 -0.67 10.64; Ru 2.98 -5.69 -9.65; Ru -2.98 -5.69 -9.65; Al 1.49 5.60 -10.08; Al -1.49 5.60 -10.08; Ru 2.98 -5.36 9.90; Ru -2.98 -5.36 9.90; Al 1.49 1.94 -11.47; Al -1.49 1.94 -11.47; Ru 2.98 -2.85 -11.18; Ru -2.98 -2.85 -11.18; Al 1.49 5.93 10.45; Al -1.49 5.93 10.45; Ru 0.00 4.01 -11.51; Al 4.47 5.60 -10.08; Al 1.49 -4.84 -11.38; Al -1.49 -4.84 -11.38; Al 4.47 1.94 -11.47; Ru 2.98 4.01 -11.51; Ru -2.98 4.01 -11.51; Al 4.47 5.93 10.45; Al 4.47 -4.84 -11.38"}, "run_times": ["relaxations with the learned potential PET-MAD, which propose the guest's sites, 3 runs (128 to 204 atoms): 117 to 240 s each on 16 vCPUs (AMD EPYC, Intel Xeon).", "r²SCAN relaxation, 15 runs (128 to 205 atoms): 93 to 567 s each on 8 vCPUs (AMD EPYC, Intel Xeon).", "r²SCAN single point, with a search for lower electronic states, in the DFT code, 3 runs (128 to 204 atoms): 162 to 933 s each on 16 vCPUs (AMD EPYC).", "PBEsol stresses of the perfect crystal, for its lattice, in the DFT code (2 atoms): 5 s on 16 vCPUs (AMD EPYC).", "PBEsol single point, with a search for lower electronic states, in the DFT code, 4 runs (128 to 205 atoms): 16 to 41 s each on one H200.", "RPBE stresses of the perfect crystal, for its lattice, in the DFT code (2 atoms): 5 s on 16 vCPUs (AMD EPYC).", "RPBE single point, with a search for lower electronic states, in the DFT code, 3 runs (129 to 205 atoms): 19 to 46 s each on one H200.", "RPBE single point, with a search for lower electronic states, in the DFT code (128 atoms): 21 s on one H100.", "r²SCAN single point, with a search for lower electronic states, in the DFT code, 7 runs (204 to 205 atoms): 42 to 294 s each on one H200.", "PBEsol single point, with a search for lower electronic states, in the DFT code (204 atoms): 368 s on 16 vCPUs (AMD EPYC).", "RPBE single point, with a search for lower electronic states, in the DFT code (204 atoms): 416 s on 16 vCPUs (Intel Xeon).", "r²SCAN relaxation, 5 runs (204 to 205 atoms): 843 to 9,079 s each on 16 vCPUs (AMD EPYC, Intel Xeon, Intel Xeon 6975P-C).", "r²SCAN single point, with a search for lower electronic states, in the DFT code, 2 runs (205 atoms): 170 to 231 s each on one H100.", "PBEsol single point, with a search for lower electronic states, in the DFT code, 2 runs (205 atoms): 453 to 573 s each on 32 vCPUs (Intel Xeon).", "RPBE single point, with a search for lower electronic states, in the DFT code, 2 runs (205 atoms): 452 to 510 s each on 32 vCPUs (Intel Xeon)."]}